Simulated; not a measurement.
{"title": "A matched pair for the selective deposition of Ru: Ru(tmm)(CO)₃, with CF₃C₂H₄SH as the inhibitor, on Ru(0001) and on SiO₂", "precursor": "Ru(tmm)(CO)₃ [tricarbonyl(trimethylenemethane)ruthenium]", "inhibitor": "CF₃C₂H₄SH [3,3,3-trifluoropropanethiol]", "series": ["Selective deposition: Ru(tmm)(CO)₃ [tricarbonyl(trimethylenemethane)ruthenium], after each inhibitor, on two surfaces. The first is bare Ru(0001), and the second is amorphous SiO₂ with 4.1 OH per nm²"], "method": "Plane-wave PAW DFT, on periodic slabs. Learned potentials quenched any glass and proposed the poses and paths, and r²SCAN+rVV10 refined the lowest, so it gives the structures, bond lengths and charges. The other functionals' energies are single points on those structures, with hybrids only where the slab has a gap. A lower pose or path may exist, and only a few sorts of first reaction were searched. On a layer those were up to three sorts at what is left of the surface, and one attack on the inhibitor.", "known_errors": "Such calculations failed our test of whether they predict a measured selectivity. A kinetic rule, which we fixed beforehand, turned their energies into a call of growth on one surface, on the other, or with no selectivity. It was right for 22 of 50 published cases (44%), where always saying “no selectivity” is right for 25. Of the 25 selective cases it got 6 and had 3 backwards, and it called 9 of the other 25 selective. Where all the functionals agreed it was right for 19 of 38. On 24 further cases it got 11, as does that same guess. This tests the slabs, the energies and that rule together, and says nothing of any one energy's accuracy. The simpler comparisons of rates that are given here weren't tested themselves, and neither they nor the methods' agreement should be read as a forecast of whether or where a film grows. Each surface is one small, ideal patch, which is taken to stay as it is. A rate is that of the most reactive site that was found, however scarce, so a face with few such sites can seem as reactive as one with many. Steps, grain boundaries, dirt, later reactions, the precursor's decomposition in the gas and the growth of nuclei are left out, so a ratio of first steps' rates isn't a film's selectivity. This method's transition states missed our check against measurements: r²SCAN+rVV10 put 18 of 19, mostly of small molecules on silicon and metals, lower against the gas than experiments do, and was off by 0.38 eV on average (76% of their mean size, or 3.7 decades in a rate at 250 °C), and rev-vdW-DF2 by 0.30 eV (59%). A second check judged r²SCAN+rVV10's mean errors by pass marks that we fixed beforehand. Its measurements are mostly of small molecules, and its desorptions mostly of weakly bound ones, near 200 K. The 55 free-energy barriers to desorption from metals were 22% off, mostly too high, which passes, but is no better than guessing one value for all (rev-vdW-DF2 was 30% off, mostly too low, and misses). Without Au and Ag r²SCAN+rVV10's error is 32%, which would miss. The 31 on bare oxides and graphite were 18% off, which passes (rev-vdW-DF2 was 29% off, and misses). The 20 prefactors of desorption were 1.5 decades off, mostly too high, which only just passes, but is no better than guessing one value for all. The 16 free-energy barriers to a first reaction on metals were 26% off, mostly too low, which misses (rev-vdW-DF2 was 26% off, mostly too low, and misses). The 14 free-energy barriers to a layer's decomposition on metals were 51% off, mostly too high, which misses, and is no better than guessing one value for all (rev-vdW-DF2 was 50% off, and misses). The worst was four times too high, in a perfect layer that left its fragments no free site, and 3 more layers gave no value. The 10 chances that a precursor reacts at a collision were 4.2 decades off, too high in 8, which misses, and is no better than guessing one value for all (rev-vdW-DF2 was 4.0 decades off, too high in 8, and misses). About half of those references are our estimates from the dose that saturates a face, whereas the calculation is for its best site. The 12 chances that H₂ or CH₄ reacts at a collision with a metal were 1.6 decades off, too high in 12, which passes (rev-vdW-DF2 was 1.0 decades off, too high in 10, and passes). The 43 full layers' densities were 27% off, which misses. On metals the outcome was right for 42 of 43 molecules that react on heating, and 18 of 27 that leave whole, which misses. Another 5 of its slowest cases hadn't ended. No rate was checked for a precursor of Mo, Ru or Hf, on a native oxide, or for any precursor on a layer. The SiO₂ slab isn't in its lowest form. The values here count from the slab as it was prepared, unless they say otherwise.", "definitions": "Energies are electronic ones, in eV, with no zero-point term. A binding energy, a top and a reaction energy count from the surface and the molecule apart, and are negative where they lie lower. A reaction's top is its highest saddle, or what stands in for one, and its products may lie higher still. Its barrier is that top above the whole molecule's bound state, as it's given. No barrier was searched between that state and the gas or a path's start, so the desorption barrier is taken as the binding's size. A reaction's values are those of the site where its path was followed, and its product may lie lower at another. A table of the fastest reaction's rates takes each method's own fastest at each temperature. But on a layer each reaction's way in from the gas was followed too, and gives the top where it's the harder step. A layer's loss counts from the intact layer, with any co-reactant apart. It's that of one of the better-held molecules, so a weaker one may go sooner, and the last ones later. A method that has no value for it is given r²SCAN+rVV10's in the fates. Those and the uptakes are a freshly dosed layer's, before any co-reactant. A star marks what is bound to the surface, and ·H a molecule or ligand that has taken up a hydrogen.", "rates": {"about": "Rates are by transition-state theory, from each named method's energies on r²SCAN+rVV10's structures, with a value for each temperature. The spread is the range of the methods' logarithms. rev-vdW-DF2 and optB88-vdW are close kin, so their agreement shows little. Gases are ideal, with their translation, rigid rotation, symmetry number and spin. Calculated vibrations are r²SCAN+rVV10's harmonic ones, of the whole molecule and of the surface's light atoms that it engages. A small imaginary one counts as real, and any under 50 cm⁻¹ is raised to that. Estimated vibrations come from a rule of ours, which turns a gas's rigid motions into soft vibrations and is fitted to calculated ones, so their prefactors are only typical ones. On 919 calculated states, most of them outside that fit, it misses the free energy's thermal part by 12% on average (about 13-fold in a rate at 280 °C), and by far more with bulky ligands, so it's shifted to match a like calculated state where there is one. For a bulky precursor that is bonded or reacting on an insulator's layer, that shift instead comes from fits of ours to how tightly its structure is held, made on about 4,000 calculated states. With each face left out in turn, they miss those states' thermal part by 5% on average (about threefold in a rate at 250 °C). They're less sure in the most crowded states, and at a top that is no saddle. On a conductor's layer the same fits are used, and are less sure, since they were made on insulators. They're corrected there by half of their mean miss on the clean face, for that precursor or else for others. Every site is taken to cover 0.2 nm², to match the calculated one, to ignore its neighbours and to trap each molecule that strikes it while it's empty. Desorption follows from that by detailed balance. “At once” marks a constant over kT/h, about 10¹³ s⁻¹, where this theory fails and no spread is given. A reaction's rate is how fast an unreacted site is converted for good, if that were its only reaction. A product can fall back until its by-product leaves, or until a further step uses it up, which is assumed to take a second. Only the time that a site spends unreacted is counted, so a rate can exceed that step's. A reaction with no barrier, whose product lies below the bound molecule, is taken straight from the gas, with no wait as that molecule, so its rate is an upper limit. A layer's group that leaves as a molecule counts as lost only once it's in the gas. An H atom that splits off an arriving molecule on a metal is assumed not to return. The rate includes the wait for a molecule, so it can't exceed the collisions, and methods that all reach that limit may still differ on the barrier. Tunnelling, other conformers and a weakly bound molecule's free gliding are left out, so the spread isn't the whole error. These are single steps on an ideal face, and not rates of growth.", "celsius": [150, 250, 350], "pressures_Pa": {"precursor": 10, "inhibitor": 100}}, "surfaces": {"Ru(0001)": {"is": "bare Ru(0001)", "work_function_eV": {"r²SCAN+rVV10": 5.15}}, "SiO₂": {"is": "amorphous SiO₂ with 4.1 OH per nm²", "note": "This is one patch of 1.5 nm² of one glass, whose sites differ from each other and from other patches'. It has strained small rings, and hollows about 5 Å deep.", "its_form_here": "These are the values of another form of the surface, 0.02 eV below the prepared one in r²SCAN+rVV10, to which it relaxed once a molecule was taken off.", "slab's_band_edges_from_the_vacuum_eV": {"r²SCAN+rVV10": {"highest_filled": -7.92, "lowest_empty": -1.73}, "HSE06-D3(BJ)": {"highest_filled": -8.86, "lowest_empty": -1.55}}}}, "precursor_on_the_clean_surfaces": {"Ru(0001)": {"cell": "1.01 nm², 64 atoms before the gas, 3×3 k-points and 540 eV", "doubts": ["Some of these results are doubtful; see the notes after them."], "whole_molecule": {"held_by": "10 bonds between its C and the face's Ru, 3 bonds between its Ru and the face's Ru and 1 bond between its O and the face's Ru", "shortest_distances_Å": {"its C to the face's Ru": 2.0, "its Ru to the face's Ru": 2.66, "its O to the face's Ru": 2.19}, "its_most_stretched_bond": "Ru–C, by 61%", "bader_charge_of_the_bound_molecule_e": -1.39, "binding_energy_eV": {"r²SCAN+rVV10": -4.17, "rev-vdW-DF2": -3.54, "optB88-vdW": -3.2, "spread": "0.97 eV (23%)"}, "vibrations": "calculated", "desorption": {"log10_prefactor_per_second_at_250_C": 18.9, "log10_rate_constant_per_second": {"r²SCAN+rVV10": [-32.3, -22.5, -15.8], "rev-vdW-DF2": [-24.7, -16.3, -10.7], "optB88-vdW": [-20.7, -13.1, -8.0], "spread": [11.6, 9.4, 7.8]}}}, "fastest_reaction_by_r²SCAN+rVV10_at_250_C": {"equation": "Ru(tmm)(CO)₃ → C₇H₅O₃Ru* + H*, by C–H scission", "doubts": ["Its top is the highest structure on the lowest way through all that DFT's search calculated, and may be no true saddle.", "Some of these results are doubtful; see the notes after them."], "sort": "scission of one of its C–H bonds", "lengths_at_its_top_Å": {"C–H, parting": 1.57}, "bader_charge_of_the_gas's_atoms_at_its_end_e": -1.74, "reaction_energy_eV": {"r²SCAN+rVV10": -4.55, "rev-vdW-DF2": -3.88, "optB88-vdW": -3.49, "spread": "1.06 eV (23%)"}, "vibrations": "calculated", "log10_prefactor_per_second_at_250_C": 13.1, "notes_on_the_results": {"doubts": ["An approximate top stands in for its transition state, so its rate is rough."]}}, "other_reactions": [{"equation": "Ru(tmm)(CO)₃ → Ru(tmm)(CO)₂* + CO*", "doubts": ["Some of these results are doubtful; see the notes after them."], "r²SCAN+rVV10": {"reaction_energy_eV": -4.26}, "notes_on_the_results": {"doubts": ["At 250 °C its product mostly falls back.", "Its top has no imaginary vibration among the atoms that were moved, so it's very flat, or needs more of the face to move.", "Its reaction energy is that of a lower form of the product, to which no way was calculated."]}}], "notes_on_the_results": {"doubts": ["The bound molecule has a bond far longer than in the gas (Ru–C, by 61%), so it's only loosely called whole. Its binding, and the barriers that count from it, are those of a molecule that has already opened or partly come apart."]}}, "SiO₂": {"cell": "1.45 nm², 101 atoms before the gas, 1×1 k-points and 540 eV", "whole_molecule": {"held_by": "1 hydrogen bond between its O and the face's H", "shortest_distances_Å": {"its O to the face's H": 2.04}, "bader_charge_of_the_bound_molecule_e": 0.04, "binding_energy_eV": {"r²SCAN+rVV10": -0.86, "rev-vdW-DF2": -0.73, "optB88-vdW": -1.06, "HSE06-D3(BJ)": -0.93, "ωB97M-V": -0.89, "spread": "0.33 eV (38%)"}, "vibrations": "calculated", "desorption": {"log10_prefactor_per_second_at_250_C": 17.6, "log10_rate_constant_per_second": {"r²SCAN+rVV10": [8.8, 10.5, 11.6], "rev-vdW-DF2": [10.3, 11.7, 12.7], "optB88-vdW": [6.3, 8.5, 9.9], "HSE06-D3(BJ)": [7.9, 9.8, 11.0], "ωB97M-V": [8.4, 10.2, 11.4], "spread": [4.0, 3.2, 2.8]}}}, "fastest_reaction_by_r²SCAN+rVV10_at_250_C": {"equation": "O–H* + Ru(tmm)(CO)₃ → O–Ru(CO)₃(tmm·H)*", "doubts": ["Some of these results are doubtful; see the notes after them."], "sort": "addition of the face's O–H to its tmm ligand and its Ru", "lengths_at_its_top_Å": {"O–H, parting": 1.51, "H–C, forming": 1.3, "Ru–O, forming": 3.41}, "bader_charge_of_the_gas's_atoms_at_its_end_e": 0.73, "reaction_energy_eV": {"r²SCAN+rVV10": -1.23, "rev-vdW-DF2": -1.05, "optB88-vdW": -1.39, "HSE06-D3(BJ)": -1.19, "ωB97M-V": -1.33, "spread": "0.34 eV (28%)"}, "vibrations": "calculated", "log10_prefactor_per_second_at_250_C": 12.0, "notes_on_the_results": {"doubts": ["By r²SCAN+rVV10 at 250 °C its product mostly falls back, so its rate rests on the assumed further step, and would be higher if that is quicker.", "Its reaction energy is that of a lower form of the product, to which no way was calculated."]}}, "other_reactions": [{"equation": "Ru(tmm)(CO)₃ → Ru(tmm)(CO)₂* + CO", "doubts": ["Some of these results are doubtful; see the notes after them."], "r²SCAN+rVV10": {"reaction_energy_with_the_by_product_in_the_gas_eV": 0.93}, "notes_on_the_results": {"doubts": ["Its saddle is very loose, or another motion's."]}}]}}, "inhibitor_on_the_clean_surfaces": {"Ru(0001)": {"cell": "1.01 nm², 64 atoms before the gas, 3×3 k-points and 570 eV", "whole_molecule": {"held_by": "2 bonds between its S and the face's Ru", "shortest_distances_Å": {"its S to the face's Ru": 2.3}, "bader_charge_of_the_bound_molecule_e": -0.02, "binding_energy_eV": {"r²SCAN+rVV10": -1.94, "rev-vdW-DF2": -1.66, "optB88-vdW": -1.61, "spread": "0.33 eV (17%)"}, "vibrations": "calculated", "desorption": {"log10_prefactor_per_second_at_250_C": 18.5, "log10_rate_constant_per_second": {"r²SCAN+rVV10": [-3.5, 0.7, 3.5], "rev-vdW-DF2": [-0.3, 3.3, 5.8], "optB88-vdW": [0.4, 3.9, 6.2], "spread": [3.9, 3.2, 2.7]}}}, "fastest_reaction_by_r²SCAN+rVV10_at_250_C": {"equation": "CF₃C₂H₄SH → C₃H₄F₃S* + H*, by S–H scission", "doubts": ["Some of these results are doubtful; see the notes after them."], "sort": "scission of its S–H bond", "bader_charge_of_the_gas's_atoms_at_its_end_e": -0.55, "vibrations": "calculated", "notes_on_the_results": {"doubts": ["No barrier was found on the path to its product, so its rate is an upper limit."]}}, "other_reactions": [{"equation": "CF₃C₂H₄SH → C₃H₄F₃S* + H*, by C–H scission", "doubts": ["Some of these results are doubtful; see the notes after them."], "notes_on_the_results": {"doubts": ["Its reaction energy is that of a lower form of the product, to which no way was calculated."]}}]}, "SiO₂": {"cell": "1.45 nm², 101 atoms before the gas, 1×1 k-points and 570 eV", "whole_molecule": {"held_by": "1 hydrogen bond between its S and the face's H and 1 hydrogen bond between its F and the face's H", "shortest_distances_Å": {"its S to the face's H": 2.38, "its F to the face's H": 2.13}, "bader_charge_of_the_bound_molecule_e": 0.02, "binding_energy_eV": {"r²SCAN+rVV10": -0.82, "rev-vdW-DF2": -0.69, "optB88-vdW": -0.95, "HSE06-D3(BJ)": -0.76, "ωB97M-V": -0.84, "spread": "0.26 eV (32%)"}, "vibrations": "calculated", "desorption": {"log10_prefactor_per_second_at_250_C": 17.4, "log10_rate_constant_per_second": {"r²SCAN+rVV10": [8.9, 10.6, 11.6], "rev-vdW-DF2": [10.5, 11.8, 12.7], "optB88-vdW": [7.3, 9.2, 10.5], "HSE06-D3(BJ)": [9.6, 11.1, 12.1], "ωB97M-V": [8.7, 10.4, 11.5], "spread": [3.2, 2.6, 2.2]}}}, "fastest_reaction_by_r²SCAN+rVV10_at_250_C": {"equation": "OH* + CF₃C₂H₄SH → C₃H₄F₃S* + H₂O", "doubts": ["Some of these results are doubtful; see the notes after them."], "sort": "condensation of its S–H with the face's O–H group", "lengths_at_its_top_Å": {"S–H, parting": 2.26, "Si–O, parting": 1.97, "H–O, forming": 0.97, "Si–S, forming": 2.3}, "reaction_energy_with_the_by_product_in_the_gas_eV": {"r²SCAN+rVV10": 0.35, "rev-vdW-DF2": 0.34, "optB88-vdW": 0.17, "HSE06-D3(BJ)": 0.29, "ωB97M-V": 0.3, "spread": "0.18 eV (51%)"}, "desorption_barrier_of_the_by_product_eV": {"r²SCAN+rVV10": 0.22, "rev-vdW-DF2": 0.07, "optB88-vdW": 0.15, "HSE06-D3(BJ)": 0.08, "ωB97M-V": 0.18, "spread": "0.15 eV (68%)"}, "vibrations": "calculated and estimated", "log10_prefactor_per_second_at_250_C": 12.0, "notes_on_the_results": {"doubts": ["Its top has no imaginary vibration among the atoms that were moved, so it's very flat, or needs more of the face to move."]}}, "other_reactions": [{"equation": "CF₃C₂H₄SH → C₃H₄F₃S* + H*, by S–H scission, opening one of the face's Si–O bonds", "notes_on_the_results": {"doubts": ["At 250 °C its product mostly falls back.", "A path with a saddle 0.16 eV lower was passed over, for its poorer product or its other stages."]}}]}}, "inhibitor_layers": {"Ru(0001)": {"form": "a layer of C₃H₄SF₃ from CF₃C₂H₄SH, held by S–Ru bonds (CF₃C₂H₄SH → C₃H₄SF₃* + ½ H₂)", "molecules_in_the_cell": 9, "molecules_per_nm2": 5.7, "height_Å": 6.9, "bonds_to_the_face": {"S–Ru": {"for_each_molecule": 2.9, "mean_Å": 2.38}}, "share_of_the_face_hidden_from_above": 1.0, "widest_opening_from_above_Å": 0.1, "widest_opening_with_one_missing_Å": 2.9, "energy_of_adding_the_first_eV": {"r²SCAN+rVV10": -2.68, "rev-vdW-DF2": -2.43, "optB88-vdW": -2.36, "spread": "0.32 eV (12%)"}, "loss_by_heat": {"equation": "C₃H₄F₃S* → C₃H₄F₃* + S*", "doubts": ["Some of these results are doubtful; see the notes after them."], "reaction_energy_eV": {"rev-vdW-DF2": 0.36, "optB88-vdW": 0.33}, "vibrations": "calculated and estimated", "log10_rate_of_crossing_its_top_per_molecule_per_second": {"rev-vdW-DF2": [3.8, 5.6, 6.8], "optB88-vdW": [4.1, 5.8, 7.0]}, "notes_on_the_results": {"doubts": ["By r²SCAN+rVV10 at 250 °C its product mostly falls back, so its rate of crossing is an upper limit on its decomposing by this path.", "In C₃H₄F₃S* → C₃H₄F₃* + S* nothing was followed to the gas. Its products lie where the path ended, which may be far above their lowest places. So the molecule may decompose nearly as fast as it crosses that top.", "The layer is crowded, in that its weakest molecule gains 1.0 eV less than a lone one in r²SCAN+rVV10. Any one molecule's loss can relieve that, so a fast loss may only thin the layer."]}}}, "SiO₂": {"form": "a layer of C₃H₄SF₃ from CF₃C₂H₄SH, held by S–Si bonds, in place of some of the face's OH (CF₃C₂H₄SH + OH* → C₃H₄SF₃* + H₂O)", "molecules_in_the_cell": 5, "molecules_per_nm2": 3.4, "height_Å": 3.6, "bonds_to_the_face": {"S–Si": {"for_each_molecule": 1.0, "mean_Å": 2.11}}, "share_of_the_face_hidden_from_above": 0.9, "widest_opening_from_above_Å": 1.9, "widest_opening_with_one_missing_Å": 3.1, "face's_protons_left_in_the_cell": {"O–H": 1}, "energy_of_adding_the_first_eV": {"r²SCAN+rVV10": 0.26, "rev-vdW-DF2": 0.23, "optB88-vdW": 0.1, "HSE06-D3(BJ)": 0.14, "ωB97M-V": 0.24, "spread": "0.16 eV (62%)"}, "notes_on_the_results": {"doubts": ["By r²SCAN+rVV10 this form wouldn't be taken up in 100 s at 100 Pa and then stay for a second, between 100 and 300 °C, so the layer may not form.", "At 200 °C, with the inhibitor at 100 Pa and what it gives off at 0.1 Pa, this layer's free energy is about 2.0 eV a cell above that of the clean face, by r²SCAN+rVV10 and a lone molecule's thermal terms. So it would fill only with more of the inhibitor, or less of that gas."]}}}, "precursor_on_a_full_layer": {"Ru(0001)": {"note": "These take the layer as given, though r²SCAN+rVV10 doesn't show it to stay at 150 or 250 or 350 °C.", "cell": "1.57 nm², with 199 atoms in the slab and its layer, 2×2 k-points and a cutoff of 570 eV", "whole_molecule": {"held_by": "no bond or hydrogen bond, going by distances", "shortest_distances_Å": {"its C to an inhibitor's F": 3.06}, "height_of_its_Ru_above_the_undisturbed_layer's_highest_heavy_atom_Å": 4.1, "bader_charge_of_the_bound_molecule_e": 0.03, "binding_energy_eV": {"r²SCAN+rVV10": -0.31, "rev-vdW-DF2": -0.23, "optB88-vdW": -0.39, "spread": "0.16 eV (52%)"}, "vibrations": "estimated", "desorption": {"log10_rate_constant_per_second": {"r²SCAN+rVV10": ["at once", "at once", "at once"], "rev-vdW-DF2": ["at once", "at once", "at once"], "optB88-vdW": ["at once", "at once", "at once"]}}}}, "SiO₂": "It wasn't calculated, since this layer isn't shown to stay at any of these temperatures, by any of the methods."}, "precursor_on_a_layer_with_one_molecule_missing": {"Ru(0001)": {"note": "These take the layer as given, though r²SCAN+rVV10 doesn't show it to stay at 150 or 250 or 350 °C.", "cell": "1.57 nm², with 188 atoms in the slab and its layer, 2×2 k-points and a cutoff of 570 eV", "whole_molecule": {"held_by": "no bond or hydrogen bond, going by distances", "shortest_distances_Å": {"its O to an inhibitor's C": 2.88}, "height_of_its_Ru_above_the_undisturbed_layer's_highest_heavy_atom_Å": 1.9, "bader_charge_of_the_bound_molecule_e": 0.02, "binding_energy_eV": {"r²SCAN+rVV10": -0.7, "rev-vdW-DF2": -0.58, "optB88-vdW": -0.84, "spread": "0.26 eV (37%)"}, "vibrations": "estimated", "desorption": {"log10_prefactor_per_second_at_250_C": 17.6, "log10_rate_constant_per_second": {"r²SCAN+rVV10": [10.6, 11.9, 12.8], "rev-vdW-DF2": [11.9, 13.0, "at once"], "optB88-vdW": [8.9, 10.6, 11.7], "spread": [3.0, 2.4, null]}}}, "other_reactions": [{"equation": "Ru(tmm)(CO)₃ → C₇H₅O₃Ru* + H*, by C–H scission", "doubts": ["Some of these results are doubtful; see the notes after them."], "notes_on_the_results": {"doubts": ["The search met a form of the layer that lies 0.25 eV below the one that it was given, and its energies count from that.", "The search moved inhibitors by up to 1.6 Å across the face, and the energies include that. No barrier to those moves was calculated, so the layer may block more than this shows."]}}], "notes_on_the_results": {"doubts": ["The search met a form of the layer that lies 0.25 eV below the one that it was given, and its energies count from that."]}}, "SiO₂": "It wasn't calculated, since this layer isn't shown to stay at any of these temperatures, by any of the methods."}, "comparison": {"about": "These are calculated steps on ideal slabs, and no forecast of whether or where a film grows, even where the methods agree. A rule that we built on such steps called 22 of 50 published cases of selective deposition rightly (44%), where always saying “no selectivity” gets 25. What follows comes from the same states as the rates above. The precursor's uptake is how often an empty site gains it for at least a second. Where the bound molecule stays that long, every collision is assumed to count, less any that a calculated saddle before that state turns back. Otherwise it's the collisions times the chance of its likeliest reaction that leaves its central atom there. It has a range where a product can fall back or carry that atom off, or where the whole molecule, if it ignored its neighbours, would fill most sites but leaves within a second, as the further step that uses that state up takes a second or no time. Where r²SCAN+rVV10 has a by-product leave within that second, its calculated exit is the further step, and gives no range. By our own criterion the inhibitor stays where a lone molecule takes the layer's form within 100 s at 100 Pa, and then can't return to the gas within a second. A form that loses an H to a metal, or an acidic one to a bare metallic nitride's N or a metal's adsorbed O (whose hop to the metal is assumed), stays instead unless it's over 0.2 eV uphill in free energy, with that H adsorbed or gone as H₂ at 0.1 Pa, and always where we lack the H's energy. The layer is then taken to be complete, unless heat removes one of its molecules, or takes one over the top of a scission on a metal (other than a β hydrogen's), within a second, which may only thin it, and the precursor then has no rate. Nor has it where a form that wouldn't last crosses such a top, or loses one of two fragments other than H, sooner than it returns to the gas. Otherwise, where no form stays the surface is taken to be clean, though a few molecules may still break there, and where only another form does, whose layer wasn't calculated, the precursor has no rate. A layer is full by our own cut-off on what a further molecule gains, and a missing molecule's site is as it was before the inhibitor came. Further bonds, cross-links and reactions of a molecule's leftover ligands are left out, and only a few sorts of loss were searched. A form that has given off a by-product is assumed not to return, though on a hydroxylated oxide it might, by taking a neighbouring OH's proton.", "the_inhibitor's_fate": {"Ru(0001)": {"r²SCAN+rVV10": ["thins or decomposes", "thins or decomposes", "thins or decomposes"], "rev-vdW-DF2": ["thins or decomposes", "thins or decomposes", "thins or decomposes"], "optB88-vdW": ["thins or decomposes", "thins or decomposes", "thins or decomposes"]}, "SiO₂": {"r²SCAN+rVV10": ["reacts too slowly to stay", "reacts too slowly to stay", "reacts too slowly to stay"], "rev-vdW-DF2": ["reacts too slowly to stay", "reacts too slowly to stay", "reacts too slowly to stay"], "optB88-vdW": ["reacts too slowly to stay", "reacts too slowly to stay", "reacts too slowly to stay"], "HSE06-D3(BJ)": ["reacts too slowly to stay", "reacts too slowly to stay", "reacts too slowly to stay"], "ωB97M-V": ["reacts too slowly to stay", "reacts too slowly to stay", "reacts too slowly to stay"]}}, "log10_of_the_precursor's_uptake_on_Ru(0001)_over_that_on_SiO₂": {"without the inhibitor": {"r²SCAN+rVV10": [7.6, 8.0, "7.0 to 9.6"], "rev-vdW-DF2": [8.5, "7.9 to 9.6", "7.5 to 11.0"], "optB88-vdW": [4.5, "4.7 to 6.4", "4.8 to 8.3"], "spread": [4.0, 3.3, 2.7]}}, "at_250_C": {"without the inhibitor": "By r²SCAN+rVV10, on Ru(0001) the precursor binds by 4.2 eV and stays, and is assumed to be taken up at every collision, which is an upper limit, as any barrier on its way in is left out. On Ru(0001) its bound state already has a bond far longer than in the gas, and so is partly reacted. On SiO₂ the precursor is taken up by reacting (O–H* + Ru(tmm)(CO)₃ → O–Ru(CO)₃(tmm·H)*), at about 10^-4 s⁻¹. Its calculated uptake is at least tenfold faster on Ru(0001) by all 3 methods."}}, "run_times": {"about": "Measured hours of all the calculations that this pair draws on, most of which other records share. A card is a GPU.", "programs": ["dft", "dft", "PET-MAD-S 1.6.0", "dft-python", "simple-dftd3 1.7"], "r²SCAN+rVV10": {"core_hours": 2358.36}, "rev-vdW-DF2": {"core_hours": 406.66}, "optB88-vdW": {"core_hours": 380.79}, "HSE06-D3(BJ)": {"core_hours": 35.2, "card_hours": 0.06}, "ωB97M-V": {"core_hours": 68.49, "card_hours": 0.13}, "searches, and other runs": {"core_hours": 1157.07, "card_hours": 0.28}}}